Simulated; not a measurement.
{"step": "CH2N* → CH2* + N*", "face": "Ti₅Si₃(0001)", "about": "Part of a network of reactions for the thermal atomic layer deposition of Ti5Si3 on itself. The slab was cut from the crystal at rev-vdW-DF2's lattice (a = 7.444, c = 5.105 Å), and is 7.7 Å thick, with its lowest 53% of atoms held and Si and Ti outermost. In rev-vdW-DF2 it had the lowest surface energy of 13 endings of 3 low-index faces that aren't polar, each in its smallest cell, at chemical potentials midway between those of the film's equilibria with its two neighbouring solids. It's a magnet in rev-vdW-DF2, with up to 0.3 μB on an atom, and the learned potentials that proposed its structures take no spin. In rev-vdW-DF2's tests of this slab with Cl, CO and an adatom, a finer k-mesh than the energies' moved an energy of adsorption by up to 0.005 eV (0.2%), and more held layers by 0.08 eV (3.8%), where the percentages are of those energies' mean size. The moments lie in the slab's held underside, and the calculated crystal has none. They vary by a few μB a cell with the method and the k-mesh, at little cost in energy. r²SCAN+rVV10 would make the clean slab a stronger magnet, and 10 meV an atom lower than without spin, but that state isn't used.", "method": "Plane-wave PAW DFT in our DFT code. rev-vdW-DF2 made the structures and vibrations, from starts that learned potentials proposed, and r²SCAN+rVV10, optB88-vdW and RPBE are single points on those structures. optB88-vdW is close kin to rev-vdW-DF2, so their agreement shows little, and RPBE has no dispersion, so it binds large fragments too weakly. A star marks what is adsorbed. Each fragment is alone in its cell on a clean face, where a film that grows is crowded and rough. Energies are electronic, with no zero-point energy unless they say so. The slab is Ti54Si36, with its lowest 48 atoms held, in a cell of 1.44 nm² by 22.5 Å, with a dipole correction. Its k-mesh is 2×2 shifted for structures and 3×3 shifted for energies, which are extrapolated from a Gaussian smearing of 0.2 eV. Each energy had a search for lower electronic states. rev-vdW-DF2's also tested for a magnet, and the other methods have spin only where it found one. Wavenumbers are with the slab held still, so by the reduced mass the stretch of a bond to one of its atoms is too low, by up to about half where that atom is much the lighter. Reactants and products are each at their lowest found, and apart, from runs that aren't among those timed here. Atoms count as bonded within 1.22 times the sum of their covalent radii plus 0.1 Å, and hollows of different stacking aren't told apart.", "search": "The learned potential PET-MAD began 18 scans and 40 guesses with the bonds half made, and refined the lowest, which it also tried at 24 other places. Another learned potential climbed from 32 copies of the lowest tops. DFT tried 3 of the lowest paths, and a lower one may exist. Moves between sites and conformers are taken to be faster than the step. One calculator jumped between all these structures, which is the likely cause of any warning on its trajectory's energy.", "known_errors": ["Against 15 barriers of small molecules on Ru, Rh, Ir and NiAl, derived from measurements (three are those of functionals that match molecular beams, one of them RPBE), the mean absolute error was 0.41 eV (46% of the mean size) in rev-vdW-DF2, 0.50 (55%) in r²SCAN+rVV10, 0.35 (39%) in optB88-vdW and 0.16 (18%) in RPBE. On average rev-vdW-DF2 put the 7 from the gas 0.56 eV (77%) too low, the 5 splittings on the surface 0.29 eV (31%) too low and the 3 recombinations 0.28 eV (22%) too high. In rev-vdW-DF2, 29 differences between them of over 0.2 eV (0.87 on average) were 58% off, and 86% had the right sign. So rev-vdW-DF2 missed our pass mark (0.2 eV and 25%, with differences under 50% off and 85% right in sign). RPBE met it. Trends between faces are barely tested. No measured case had a halogen, a precursor or a large ligand, or was on Mo or a silicide.", "A random 162 steps were searched again on PET-MAD alone, about three times as hard and from another seed. In rev-vdW-DF2 its top was over 0.1 eV lower (about 14% of a typical barrier) in 24, and that much higher in 11. Only 10 of the lower ones were converged saddles that lead to the products, and those were at most 0.5 eV lower.", "As a test of the program alone, VASP made r²SCAN+rVV10 single points on the same structures for 1099 steps of smaller fragments without spin. Its barriers differed from our DFT code's by a mean 0.004 eV (0.6% of their mean size), and by at most 0.03."], "outcome": "The top is a saddle that was converged on DFT's forces, with a negative curvature along its mode. DFT relaxations from its two sides gave the structures before and after it. Those could stop at 0.05 eV/Å, so either may be a shelf and no true minimum.", "top_above_the_reactants_eV": {"rev-vdW-DF2": 0.98, "r²SCAN+rVV10": 1.07, "optB88-vdW": 1.0, "RPBE": 1.18, "range": "0.20 eV, 19% of their mean size (0.09 eV without RPBE)"}, "reaction_energy_eV": {"rev-vdW-DF2": -2.89, "r²SCAN+rVV10": -2.97, "optB88-vdW": -2.86, "RPBE": -2.32, "range": "0.65 eV, 24% of their mean size (0.11 eV without RPBE)", "signs": "agree"}, "rates": {"about": "By transition-state theory, at kT/h over the highest in free energy of the top and the two sides, with no tunnelling, diffusion or count of equivalent paths. Where two fragments meet, a constant is per site, and is to be multiplied by both coverages. The adsorbate's atoms vibrate harmonically on a rigid slab, with imaginary modes and those under 50 cm⁻¹ raised to that, which understates the entropy of what is loosely bound.", "°C": [200, 300, 400], "forward": {"rev-vdW-DF2_zero_point_change_to_the_top_eV": -0.1, "rev-vdW-DF2_prefactor_over_the_top_at_300_°C_per_s": "1.0e+13", "log10_rate_constant_per_s": {"rev-vdW-DF2": [3.5, 5.2, 6.4], "r²SCAN+rVV10": [2.6, 4.5, 5.8], "optB88-vdW": [3.3, 5.0, 6.3], "RPBE": [1.4, 3.5, 4.9], "range": [2.1, 1.7, 1.5], "range_without_RPBE": [0.9, 0.7, 0.6]}}, "backward": {"rev-vdW-DF2_zero_point_change_to_the_top_eV": 0.0, "rev-vdW-DF2_prefactor_over_the_top_at_300_°C_per_s": "8.0e+12", "log10_rate_constant_per_s": {"rev-vdW-DF2": [-28.4, -21.2, -16.1], "r²SCAN+rVV10": [-30.2, -22.6, -17.3], "optB88-vdW": [-28.3, -21.1, -16.0], "RPBE": [-24.5, -17.9, -13.3], "range": [5.7, 4.7, 4.0], "range_without_RPBE": [1.9, 1.5, 1.3]}}}, "in_rev-vdW-DF2": {"apart": {"CH2N*": "C to 1 Ti; N to 3 Ti", "CH2*": "C to 3 Ti; H to 1 Ti (×2)", "N*": "N to 6 Ti"}, "along_the_path": {"before": {"eV_against_the_top_on_the_structures_mesh": -0.95, "parting_C1–N4_Å": 1.39, "bonded": "C to 2 Ti; H to 1 Ti; N to 3 Ti"}, "top": {"eV_against_the_top_on_the_structures_mesh": 0.0, "parting_C1–N4_Å": 2.01, "bonded": "C to 1 Si and 2 Ti; N to 3 Ti"}, "after": {"eV_against_the_top_on_the_structures_mesh": -0.45, "parting_C1–N4_Å": 2.59, "bonded": "C to 1 Si and 2 Ti; N to 3 Ti"}}, "at_the_top": {"bonds_to_the_slab_Å": {"C1–Si(s)": [1.92], "C1–Ti(s)": [2.29, 2.44], "N4–Ti(s)": [1.88, 1.89, 2.08]}, "own_bonds_Å": {"C1–H2": 1.11, "C1–H3": 1.1}, "bader_charge_e": -1.96, "bader_charges_e": {"C1": -0.81, "H2": 0.04, "H3": 0.08, "N4": -1.28}, "work_function_eV": {"clean": 4.54, "with_it": 4.38}, "d_band_centre_of_the_bonded_atoms_when_clean_eV": 0.95, "moment_of_the_cell_μB": {"clean": 2.07, "with_it": 0.57}, "largest_move_of_a_slab_atom_Å": 0.29, "wavenumbers_cm-1": "491i 155 215 375 470 505 538 648 840 1324 2863 3018", "structure_Å": "C1 0.00 0.00 1.40; H2 -0.97 -0.19 1.91; H3 0.78 -0.01 2.18; N4 0.29 -1.86 0.70; Ti(s) -1.34 -0.94 -0.21; Ti(s) 1.62 -0.89 -0.19; Si(s) 0.12 1.27 -0.03; Ti(s) 0.05 -3.54 -0.13"}}, "doubts": ["Some of these results are doubtful; see the notes after them."], "notes_on_the_results": {"doubts": ["CH2N* has no spin in r²SCAN+rVV10, which would make the slab a stronger magnet. Its energy includes rev-vdW-DF2's change with spin less the clean slab's, of -0.01 eV.", "CH2N* had the program's warning on its electronic state: unconfirmed state.", "CH2* has no spin in r²SCAN+rVV10, which would make the slab a stronger magnet. Its energy includes rev-vdW-DF2's change with spin less the clean slab's, of -0.01 eV.", "CH2* had the program's warning on its electronic state: unconfirmed state.", "N* has no spin in r²SCAN+rVV10, which would make the slab a stronger magnet. Its energy includes rev-vdW-DF2's change with spin less the clean slab's, of -0.01 eV.", "N* had the program's warning on its electronic state: unconfirmed state.", "N* has an atom of N sunk below the slab's outer ones, and lies 1.59 eV in rev-vdW-DF2 under its lowest pose without that. Sites under a face weren't sought, so another face's or fragment's may have been missed.", "The top has no spin in r²SCAN+rVV10, which would make the slab a stronger magnet. Its energy includes rev-vdW-DF2's change with spin less the clean slab's, of -0.01 eV.", "The top had the program's warning on its electronic state: unconfirmed state."]}, "run_times": ["a search for a fragment's poses with the learned potential PET-MAD (94 atoms): 308 s on 16 vCPUs (Intel Xeon).", "a search for a step's saddles with the learned potential PET-MAD (94 atoms): 968 s on 16 vCPUs (AMD EPYC).", "rev-vdW-DF2 search for a saddle and its ends in our DFT code, with the learned potential PET-MAD choosing the steps, 2 runs (94 atoms): 2,850 to 4,321 s each on 16 vCPUs (Intel Xeon).", "rev-vdW-DF2 relaxation of a slab in our DFT code (90 atoms): 360 s on 16 vCPUs (AMD EPYC).", "rev-vdW-DF2 single point on a slab in our DFT code, with a search for lower electronic states, 5 runs (90 to 94 atoms): 53 to 2,087 s each on 16 vCPUs (AMD EPYC, Intel Xeon).", "r²SCAN+rVV10 single point on a slab in our DFT code, with a search for lower electronic states, 2 runs (90 to 94 atoms): 175 to 187 s each on 16 vCPUs (AMD EPYC).", "optB88-vdW single point on a slab in our DFT code, with a search for lower electronic states, 2 runs (90 to 94 atoms): 1,211 to 1,603 s each on 16 vCPUs (AMD EPYC, Intel Xeon).", "RPBE single point on a slab in our DFT code, with a search for lower electronic states, 2 runs (90 to 94 atoms): 799 to 950 s each on 16 vCPUs (AMD EPYC, Intel Xeon).", "searches for saddles and their ends with a learned potential, and not DFT (94 atoms): 29 s on one shared H100.", "rev-vdW-DF2 force constants of an adsorbate by finite differences in our DFT code (94 atoms): 1,504 s on 16 vCPUs (Intel Xeon)."]}